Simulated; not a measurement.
{"formula": "Zr2Ni3", "space_group": "Cmce", "property": "electric field gradients and quadrupole couplings", "method": {"name": "r²SCAN", "program": "our DFT code", "known_error": "In our tests on 74 crystals, 83 quadrupole couplings of various elements lay typically 10% from the measured ones, and within 25% four times in five, though small ones can be far off."}, "notes": ["The gradients are for atoms at rest. Vzz is the tensor's principal value of largest size. A coupling is the size of eQVzz/h, for the isotope's tabulated quadrupole moment Q (Stone, IAEA, INDC(NDS)-0833, 2021). A site's number counts its element's sites in the structure's order."], "caution": "Some of these results are doubtful; see the notes after them.", "structure": {"cell": {"a": 4.95, "b": 8.541, "c": 7.181}, "sites": [["Zr", "8f", 0, 0.1602, 0.4015], ["Ni", "4a", 0, 0, 0], ["Ni", "8e", 0.25, 0.3998, 0.25]], "relaxed_in": "r²SCAN", "starting_structure": "a calculated one from the Alexandria database"}, "values": {"sites": {"Zr": {"Vzz_1e21_V_per_m2": -0.95, "asymmetry": 0.08, "isotope": "91Zr", "quadrupole_coupling_size_MHz": 4.05, "highest_NQR_line_MHz": 1.21}, "Ni1": {"Vzz_1e21_V_per_m2": 2.91, "asymmetry": 0.93, "Vzz_axis": "at 87° to its shortest bond (to Ni)", "isotope": "61Ni", "quadrupole_coupling_size_MHz": 11.4, "highest_NQR_line_MHz": 6.46}, "Ni2": {"Vzz_1e21_V_per_m2": 3.5, "asymmetry": 0.93, "Vzz_axis": "along b", "isotope": "61Ni", "quadrupole_coupling_size_MHz": 13.7, "highest_NQR_line_MHz": 7.78}}}, "ground_state": {"method": "r²SCAN", "program": "our DFT code", "energy_above_hull_meV_per_atom": 78, "magnetic_order": "none"}, "notes_on_the_results": {"notes": ["By Löwdin's projections, Ni1's d orbitals hold 8.83 electrons, and dxy + dx²−y² − (dxz + dyz)/2 − dz² is −0.07, with z along the axis of Vzz; Ni2's d orbitals hold 8.80 electrons, and dxy + dx²−y² − (dxz + dyz)/2 − dz² is −0.03, with z along the axis of Vzz. These counts move charge from anions to cations, so they compare only between sites with like neighbours, and to about 0.03 electron. A positive imbalance makes Vzz more positive, but uneven p orbitals, which aren't counted, often outweigh it.", "The gradient at Ni1 and Ni2 is less sure than the known error says. In our repeats of gradients over 0.3 × 10²¹ V/m² that passed our other checks, our DFT code's and VASP's sizes differed by over a quarter at 17 of 48 sites of Ni and 12 of 44 of Ir, against 4% of all others.", "At Zr, a coarser mesh of k-points may change the gradient by up to a quarter, or by 0.04 × 10²¹ V/m² where it is small.", "Where the asymmetry is near 1, Vzz's sign and axis say little.", "The remaining notes are on the crystal's structure and ground state.", "Another structure of this formula, one from Alexandria in space group Fdd2, lies 24 meV per atom below the crystal."]}, "run_times": {"this_property": ["Our DFT code, r²SCAN single point with electric field gradients, 2 runs (10 atoms): 20 s (2,592 k-points) and 26 s (1,280 k-points) on 16 vCPUs.", "Our DFT code, r²SCAN single point (10 atoms, 600 k-points): 82 s on 4 vCPUs (Intel Xeon).", "Together these used 18 vCPU-minutes."]}}